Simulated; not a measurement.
{"formula": "C24H38N4NiO4P2S4", "space_group": "P-1", "property": "relaxed structure and formation energy", "method": {"name": "r²SCAN+rVV10", "program": "dft", "known_error": "On molecular and organic crystals with hydrogen in our tests, none with a Hubbard U, it put 14 formation energies 0.1 eV per atom below their measured enthalpies, and made volumes 5% too small, on average. Its competing phases and elements may have used any of our builds. Put on one zero, their energies agreed within 0.13 meV per atom in nine of ten, but about one magnetic run in fifty ended in another state."}, "notes": ["The hull is built from a list of measured and predicted phases of these elements, in the same method. Most of those were relaxed by a learned potential and then loosely by DFT, which in a few left the potential's cell as it was.", "In our tests the cohesive energies of 22 transition metals missed by 0.4 eV per atom on average, and a compound carries its elements' errors in proportion.", "The formation energy leaves out zero-point energy, which matters with so much hydrogen.", "An organic compound can lie far above the hull and still keep, since its bonds change only over high barriers.", "The groups are judged by their atoms' distances, and leave out bonds to metals.", "A label such as N1 counts that element's sites, in the structure's order.", "Our list of phases has no other structure of this formula, so none was compared.", "Without a U, the gap in r²SCAN+rVV10 of a compound with moments on an open d shell can be several times too narrow.", "r²SCAN+rVV10 can choose the wrong magnetic order, or give one to a crystal that really has none."], "caution": "Some of these results are doubtful; see the notes after them.", "structure": {"cell": {"a": 8.47, "b": 8.676, "c": 11.058, "alpha": 88.52, "beta": 81.5, "gamma": 89.47}, "sites": [["N", "2i", 0.1298, 0.1625, 0.8877], ["N", "2i", 0.4756, 0.4397, 0.5402], ["H", "2i", -0.0062, 0.7806, 0.5235], ["H", "2i", 0.0322, 0.6642, 0.0616], ["H", "2i", 0.0145, 0.6964, 0.3772], ["H", "2i", 0.1038, 0.53, 0.7898], ["H", "2i", 0.1468, 0.6427, 0.4805], ["H", "2i", 0.1585, 0.4763, 0.2395], ["H", "2i", 0.1971, 0.9797, 0.5654], ["H", "2i", 0.2752, 0.8226, 0.3182], ["H", "2i", 0.2878, 0.2973, 0.0846], ["H", "2i", 0.3053, 0.0049, 0.8274], ["H", "2i", 0.3079, 0.5949, 0.6211], ["H", "2i", 0.3329, 0.4798, 0.3098], ["H", "2i", 0.3589, 0.8511, 0.5233], ["H", "2i", 0.3352, 0.5611, 0.1609], ["H", "2i", 0.3546, 0.0336, 0.4477], ["H", "2i", 0.4507, 0.1803, 0.6689], ["H", "2i", 0.4251, 0.6209, 0.9148], ["H", "2i", 0.4333, 0.7142, 0.7694], ["H", "2i", 0.4558, 0.8224, 0.8999], ["Ni", "1a", 0, 0, 0], ["C", "2i", 0.0761, 0.307, 0.878], ["C", "2i", 0.0792, 0.7388, 0.4477], ["C", "2i", 0.1516, 0.414, 0.7946], ["C", "2i", 0.1922, 0.8658, 0.3956], ["C", "2i", 0.2644, 0.1218, 0.8152], ["C", "2i", 0.2812, 0.9378, 0.4888], ["C", "2i", 0.2871, 0.3696, 0.7149], ["C", "2i", 0.2883, 0.4668, 0.223], ["C", "2i", 0.3388, 0.3126, 0.169], ["C", "2i", 0.3455, 0.2198, 0.7277], ["C", "2i", 0.3581, 0.4784, 0.6214], ["C", "2i", 0.4828, 0.7129, 0.8551], ["P", "2i", 0.1469, 0.0737, 0.22], ["O", "2i", 0.0934, 0.9851, 0.3461], ["O", "2i", 0.2723, 0.1931, 0.2577], ["S", "2i", 0.0425, 0.8178, 0.8293], ["S", "2i", 0.2462, 0.9346, 0.0894]], "relaxed_in": "r²SCAN+rVV10", "before_relaxation": {"source": "a measured one from the Crystallography Open Database", "space_group": "P-1", "cell": {"a": 8.661, "b": 8.753, "c": 11.159, "alpha": 88.11, "beta": 81.5, "gamma": 89.81}, "sites": [["N", "2i", 0.129, 0.1643, 0.8848], ["N", "2i", 0.4741, 0.4389, 0.5405], ["H", "2i", 0.0053, 0.784, 0.5061], ["H", "2i", 0.0144, 0.6624, 0.0755], ["H", "2i", 0.0378, 0.7009, 0.3792], ["H", "2i", 0.1135, 0.5153, 0.7862], ["H", "2i", 0.1464, 0.6653, 0.481], ["H", "2i", 0.1795, 0.4747, 0.2249], ["H", "2i", 0.2009, 0.9903, 0.5486], ["H", "2i", 0.273, 0.8345, 0.3257], ["H", "2i", 0.2952, 0.2981, 0.084], ["H", "2i", 0.301, 0.0242, 0.8225], ["H", "2i", 0.3235, 0.5817, 0.6185], ["H", "2i", 0.3303, 0.4718, 0.2923], ["H", "2i", 0.3393, 0.8688, 0.523], ["H", "2i", 0.341, 0.5454, 0.1581], ["H", "2i", 0.3473, 0.0272, 0.4464], ["H", "2i", 0.4347, 0.1898, 0.6783], ["H", "2i", 0.4366, 0.6379, 0.9169], ["H", "2i", 0.4456, 0.7124, 0.7832], ["H", "2i", 0.465, 0.8178, 0.8945], ["Ni", "1a", 0, 0, 0], ["C", "2i", 0.0776, 0.3076, 0.8735], ["C", "2i", 0.0865, 0.7446, 0.4442], ["C", "2i", 0.1527, 0.414, 0.7906], ["C", "2i", 0.1944, 0.8733, 0.3926], ["C", "2i", 0.2616, 0.1246, 0.8132], ["C", "2i", 0.2778, 0.9463, 0.4858], ["C", "2i", 0.2868, 0.3711, 0.7133], ["C", "2i", 0.2934, 0.4641, 0.2138], ["C", "2i", 0.3388, 0.3094, 0.1614], ["C", "2i", 0.3423, 0.2228, 0.7274], ["C", "2i", 0.3604, 0.4794, 0.6202], ["C", "2i", 0.4868, 0.717, 0.8602], ["P", "2i", 0.1461, 0.0752, 0.2165], ["O", "2i", 0.0953, 0.9895, 0.3427], ["O", "2i", 0.2711, 0.193, 0.251], ["S", "2i", 0.0388, 0.818, 0.8321], ["S", "2i", 0.2398, 0.9357, 0.0884]]}}, "values": {"formation_energy_eV_per_atom": -0.23, "energy_above_hull_meV_per_atom": 173, "cohesive_energy_eV_per_atom": 4.5, "band_gap_eV": 0.96, "gap_is_direct": false, "least_direct_gap_eV": 0.99, "density_g_per_cm3": 1.44, "volume_Å3_per_atom": 10.43, "magnetic_order": "ferromagnetic", "kind_of_order_is_decided_in_this_method": false, "net_moment_μB_per_formula_unit": 2.0, "covalent_groups_of_non_metals_per_formula_unit": {"C12H10N4": 1, "C6H14O2PS2": 2}, "dimensions_of_bonding": 1, "is_polar": false, "nearest_neighbours_Å": {"H–C": 1.08, "N–C": 1.29, "C–C": 1.38, "C–O": 1.47, "P–O": 1.58, "P–S": 1.99, "N–Ni": 2.07}, "neighbours": {"N1": "2 C at 1.34 Å (118° apart) and 1 Ni at 2.07 Å", "N2": "1 C at 1.29 Å and 1 N at 1.38 Å (C–N–N 112°)", "H1, H2, H3, H4, H5, H6, H7, H8, H9, H10, H11, H12, H13, H14, H15, H16, H17, H18 and H19": "1 C at 1.08 to 1.10 Å", "Ni": "2 N at 2.07 Å (180° apart) and 4 S (2 at 2.48 and 2 at 2.49 Å) [NiN₂S₄ octahedron, angles 83 to 97°]", "C1, C5 and C11": "1 H at 1.08 to 1.09 Å, 1 N at 1.29 to 1.34 Å and 1 C at 1.38 to 1.45 Å (N–C–C 121 to 123°)", "C2, C6, C8 and C12": "3 H at 1.09 Å and 1 C at 1.51 Å", "C3 and C10": "1 H at 1.08 Å and 2 C at 1.38 to 1.40 Å (C–C–C 119°)", "C4 and C9": "1 H at 1.10 Å, 1 O at 1.47 Å and 2 C at 1.51 Å", "C7": "3 C (2 at 1.40 and 1 at 1.45 Å)", "P": "2 O at 1.58 and 1.60 Å (101° apart) and 2 S at 1.99 Å", "O1 and O2": "1 C at 1.47 Å and 1 P at 1.58 to 1.60 Å (C–O–P 119 to 123°)", "S1 and S2": "1 P at 1.99 Å and 1 Ni at 2.48 to 2.49 Å (P–S–Ni 82 to 83°)"}, "lowest_mixture_of_other_formulas": [{"formula": "CH4", "space_group": "I-43m", "share_of_atoms": 0.368, "formation_energy_eV_per_atom": -0.258, "structure_is_from": "the Materials Project"}, {"formula": "C", "share_of_atoms": 0.238}, {"formula": "(NH4)4P2O7", "space_group": "C2/c", "share_of_atoms": 0.197, "formation_energy_eV_per_atom": -1.087, "structure_is_from": "the Materials Project"}, {"formula": "(NH4)2P2S6", "space_group": "I222", "share_of_atoms": 0.092, "formation_energy_eV_per_atom": -0.406, "structure_is_from": "our own calculations"}, {"formula": "(NH4)2S", "space_group": "Fm-3m", "share_of_atoms": 0.044, "formation_energy_eV_per_atom": -0.377, "structure_is_from": "OQMD"}, {"formula": "Ni3S4", "space_group": "Fd-3m", "share_of_atoms": 0.03, "formation_energy_eV_per_atom": -0.506, "structure_is_from": "the Materials Project"}, {"formula": "NH4PO2N2H4", "space_group": "P2_1/c", "share_of_atoms": 0.03, "formation_energy_eV_per_atom": -0.828, "structure_is_from": "the Materials Project"}], "energy_above_that_mixture_meV_per_atom": 173}, "measured": ["Measured at 98 K: a = 8.661 Å, b = 8.753 Å, c = 11.159 Å, α = 88.11°, β = 81.50° and γ = 89.81° (Berdugo and Tiekink, Acta Crystallographica E, 2009; COD 2223799). The relaxed volume is 3.9% smaller. In the measured cell, the relaxed fractional coordinates put every atom but H within 0.11 Å of its measured place, and every H within 0.23 Å. A measured place of H is often rough, above all where it was found with X-rays, which hardly see H and put it too near the atom that it is bonded to."], "notes_on_the_results": {"notes": ["DFT reaches this structure both by itself and after a learned potential has taken the relaxation's first steps. No distortion of lower symmetry was looked for, except any that an order of spins or orbitals brings, so the crystal may be unstable against one.", "Another state ties with parallel spins, which are shown by convention.", "Through its 2 N and 4 S, Ni shares edges with 2 P. Through its 2 O and 2 S, P shares an edge with 1 Ni. That count leaves out C.", "The strongest bonds, judged by their lengths, form chains, and the shortest contact between those is H–H at 2.23 Å. Between atoms other than H it is C–O at 3.49 Å.", "The formation energy is relative to N₂ molecules, H₂ molecules, ferromagnetic fcc Ni, graphite, black P (measured enthalpies usually start from red P or else from white P, which lies higher), O₂ molecules and orthorhombic S₈.", "The magnetic order is undecided, since the lowest states are too close to rank with confidence. The spins lie 8.5 Å or more apart and hardly couple, so they would be paramagnetic at all but the lowest temperatures.", "The band gap is indirect, from the zone-boundary point k = (0.5, 0.5, 0.5) to the zone-boundary point k = (0, 0.5, 0.5). Both edges of the gap belong to the majority spin. The least direct gap within one spin lies at the zone-boundary point k = (0, 0.5, 0.5). Here k is in the reciprocal axes of the conventional cell."]}, "run_times": {"relaxation_and_ground_state": ["The learned potential PET-OMat, first guess at the structure, which DFT may not use (77 atoms): 50 s on 4 vCPUs (AMD EPYC).", "r²SCAN+rVV10 single point, 16 runs: from 12 s (77 atoms, 18 k-points, light settings) to 88 s (77 atoms, 64 k-points, spin-polarised) on 16 vCPUs (AMD EPYC), summing to 9.2 min.", "r²SCAN+rVV10 relaxation, 6 runs (spin-polarised): from 42 s (77 atoms, 24 k-points, 2 steps) to 3.6 min (77 atoms, 24 k-points, 16 steps) on 16 vCPUs (AMD EPYC), summing to 10 min.", "r²SCAN+rVV10 single point with band energies, 2 runs (77 atoms, 64 k-points, spin-polarised): 2.4 min (bands at 104 k-points) and 2.6 min (bands at 75 k-points) on 16 vCPUs (AMD EPYC).", "r²SCAN+rVV10 single point, 2 runs (77 atoms, 64 k-points): 50 s and 2.0 min (spin-polarised) on 16 vCPUs (Intel Xeon).", "r²SCAN+rVV10 relaxation, 2 runs (77 atoms): 32 s (64 k-points, 2 steps) and 55 s (24 k-points, 18 steps) on 16 vCPUs (AMD EPYC).", "Together these used 7.7 vCPU-hours."]}}